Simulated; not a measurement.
{"formula": "Bi2SbAs", "space_group": "R-3m", "property": "orbital make-up of the electronic states", "method": {"name": "r²SCAN+rVV10, with Löwdin's projections of the states", "program": "our DFT code", "known_error": "In our tests on 61 crystals, our DFT code and VASP agreed within 0.05 eV on a centre and 1 point on a share nine times in ten, but another choice of orbitals often changes a share by 10 to 60% of itself, and typically moves a centre by 0.1 eV, or by 0.3 for an early metal's d and 0.7 for a metal's p."}, "notes": ["Our DFT code projects the states on free atoms' orbitals, made orthogonal by Löwdin's method, and our own script averages over energy, so counts and shares are approximate.", "A shell's centre is the mean energy of the middle 80% of its filled states, over all its element's atoms, and its marks are the means around their 10% and 90% points. Its count includes its share of the bonds, so a formally empty shell has one too.", "Energies are from the Fermi level, and states are counted down to −17 eV. A shell may have gaps between its marks, so its centre is a mean and needn't be a level. Weight in a distant band can pull a mark far out, and the centre too.", "Densities of states are of both spins, and are converged to about 5%, except beside narrow peaks and in dips. Those at the Fermi level are averaged over about 0.1 eV, so beside a steep edge they take in its tail.", "The rest of the states lies in shells that aren't named, such as most elements' outer s, or in no orbital, as between the atoms.", "These states are calculated without spin–orbit coupling, which would split Bi 6p and Sb 5p."], "caution": "The crystal's structure or ground state is in some doubt; see the notes after the results.", "structure": {"cell": {"a": 4.344, "c": 21.266}, "sites": [["Bi", "6c", 0, 0, 0.2447], ["Sb", "3a", 0, 0, 0], ["As", "3b", 0, 0, 0.5]], "relaxed_in": "r²SCAN+rVV10", "starting_structure": "a calculated one from the Alexandria database"}, "values": {"filled_shells": {"Bi 6s": {"electrons_per_atom": 1.9, "centre_eV": -10.87, "lower_mark_eV": -12.8, "upper_mark_eV": -4.9}, "Bi 6p": {"electrons_per_atom": 2.7, "centre_eV": -3.38, "lower_mark_eV": null, "upper_mark_eV": -1.0}, "Sb 5s": {"electrons_per_atom": 1.7, "centre_eV": -8.94, "lower_mark_eV": -11.7, "upper_mark_eV": -4.9}, "Sb 5p": {"electrons_per_atom": 3.4, "centre_eV": -2.48, "lower_mark_eV": -7.3, "upper_mark_eV": -0.5}, "As 4s": {"electrons_per_atom": 1.8, "centre_eV": -10.47, "lower_mark_eV": -12.9, "upper_mark_eV": -5.6}, "As 4p": {"electrons_per_atom": 3.6, "centre_eV": -2.68, "lower_mark_eV": -7.0, "upper_mark_eV": -0.5}}, "states_at_the_fermi_level_per_eV_per_atom": 0.13, "mean_states_per_eV_per_atom_in_ranges_from_the_fermi_level": {"−1.5 to 0 eV": 0.56, "−0.3 to 0 eV": 0.38, "0 to 0.3 eV": 0.074, "0 to 1.5 eV": 0.43}, "shares_at_the_fermi_level_percent": {"As 4p": 35, "Sb 5p": 34, "Bi 6p": 18, "Bi 6s": 9, "As 4s": 1, "Sb 5s": 1, "the rest": 2}, "states_at_the_fermi_level_per_eV_per_atom_of_its_element": {"Bi 6s": 0.022, "Bi 6p": 0.047, "Sb 5s": 0.004, "Sb 5p": 0.18, "As 4s": 0.004, "As 4p": 0.18}}, "ground_state": {"method": "r²SCAN+rVV10", "program": "our DFT code", "energy_above_hull_meV_per_atom": 67, "magnetic_order": "none"}, "notes_on_the_results": {"notes": ["Part of Bi 6p lies far down, among the s bands, which pull its lower mark down to −8.8 eV, so that isn't given as a value.", "Within 1.5 eV of the Fermi level the density of states, per eV and atom and averaged over about 0.1 eV, is highest (0.69) at −0.40 eV. Within 1.5 eV of the Fermi level it is lowest (0.045) at +0.05 eV.", "The remaining notes are on the crystal's structure and ground state.", "The ground state's bands, in r²SCAN+rVV10, touch or overlap only slightly, and that functional can close a real gap."]}, "run_times": {"this_property": ["Our DFT code, r²SCAN+rVV10 single point with density of states (4 atoms, 10×10×10 k-mesh, 18×18×18 k-mesh for the density of states): 36 s on 16 vCPUs (AMD EPYC)."]}}